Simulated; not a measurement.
{"formula": "Sr6MgW4O18", "space_group": "P1", "property": "refractive index and optical absorption", "method": {"name": "r²SCAN+U by independent particles, moved to HSE06's gap, without excitons, local fields, phonons or spin–orbit coupling", "program": "dft", "known_error": "We have no test on magnets, and in our tests on 54 other crystals with direct gaps over 1.2 eV, it missed the refractive index measured below the gap by 3% on average."}, "notes": ["In a magnet one shift for all transitions is crude, and those within an ion's own shell, which colour many such crystals, are missing. If p, d or f levels of W form a band edge, spin–orbit coupling mixes them, which can brighten a weak or forbidden transition, though not one that parity forbids, and can shrink the spread between polarisations.", "Spin–orbit coupling, which is left out, may change the gap and this spectrum.", "The onsets share the error of HSE06's gap. In our one test on a magnet of a 4d or 5d metal HSE06's gap was about 2 eV wider than the measured one, and in 44 magnetic insulators of 3d metals it missed by 0.7 eV on average.", "Coordinates of k are in the reciprocal axes of the conventional cell.", "The remaining notes are on the crystal's structure and ground state.", "The gap in r²SCAN+U may be too narrow, but a U on Mo or W can also open a gap in a crystal that is really a metal.", "The magnetic orders were compared without spin–orbit coupling, which is strong on W, and can change which is lowest.", "r²SCAN+U can choose the wrong magnetic order, or give one to a crystal that really has none.", "A U can give moments to a compound with one d electron that really has none, as it does the metal SrVO₃, and VO₂, whose ions really pair."], "caution": "Some of these results are doubtful; see the notes after them.", "values": {"refractive_index_at_long_wavelengths": 2.03, "electronic_permittivity": 4.11, "refractive_index_at_589_nm": 2.06, "refractive_index_at_589_nm_by_polarisation": {"at 29° from c": 1.95, "at 40° from b": 2.12, "at 27° from a": 2.12}, "birefringence_at_long_wavelengths": 0.048, "birefringence_at_589_nm": 0.168, "abbe_number": null, "onset_of_direct_absorption_at_1_per_μm_eV": 1.86, "onset_above_band_gap_eV": 0.07, "onset_of_direct_absorption_at_10_per_μm_eV": 4.55, "direct_absorption_at_589_nm_per_μm": 0.18, "efficiency_of_an_ideal_solar_cell_0.5_μm_thick_by_direct_absorption_percent": 13.8}, "structure": {"cell": {"a": 6.807, "b": 7.147, "c": 8.96, "alpha": 78.31, "beta": 79.19, "gamma": 85.99}, "sites": [["Sr", "1a", 0, 0, 0], ["Sr", "1a", 0.1011, 0.9111, 0.5219], ["Sr", "1a", 0.2583, 0.3801, 0.2564], ["Sr", "1a", 0.4357, 0.2125, 0.7611], ["Sr", "1a", 0.6226, 0.6235, 0.4462], ["Sr", "1a", 0.7555, 0.5055, 0.0221], ["Mg", "1a", 0.6294, 0.7957, 0.768], ["W", "1a", 0.0116, 0.4344, 0.6381], ["W", "1a", 0.217, 0.6228, 0.8411], ["W", "1a", 0.5129, 0.9362, 0.137], ["W", "1a", 0.6882, 0.1003, 0.3608], ["O", "1a", 0.0111, 0.5929, 0.4504], ["O", "1a", 0.0852, 0.6167, 0.0402], ["O", "1a", 0.0804, 0.3456, 0.8521], ["O", "1a", 0.1483, 0.2318, 0.5745], ["O", "1a", 0.2868, 0.5682, 0.6293], ["O", "1a", 0.3065, 0.8808, 0.7786], ["O", "1a", 0.3107, 0.0854, 0.0618], ["O", "1a", 0.4225, 0.966, 0.3634], ["O", "1a", 0.4878, 0.6684, 0.1926], ["O", "1a", 0.4858, 0.5513, 0.8713], ["O", "1a", 0.5467, 0.3001, 0.4277], ["O", "1a", 0.6248, 0.2042, 0.1492], ["O", "1a", 0.6719, 0.9257, 0.9292], ["O", "1a", 0.703, 0.9333, 0.5492], ["O", "1a", 0.7576, 0.366, 0.6741], ["O", "1a", 0.7709, 0.8863, 0.2401], ["O", "1a", 0.932, 0.6733, 0.7524], ["O", "1a", 0.9422, 0.1828, 0.3143]], "relaxed_in": "r²SCAN+U (U = 3 eV on W)", "starting_structure": "a calculated one from the Alexandria database"}, "ground_state": {"method": "r²SCAN+U", "program": "dft", "energy_above_hull_meV_per_atom": 110, "magnetic_order": "ferrimagnetic"}, "notes_on_the_results": {"notes": ["Every transition is moved down by 0.05 eV, which makes the least direct gap 1.86 eV, as in HSE06. The band gap in HSE06 is 1.79 eV, and without a phonon or the flip of a spin nothing is absorbed between the two.", "The transition across r²SCAN+U's least direct gap, at the zone-boundary point k = (0.5, 0.5, 0.5), is weak: its Kane energy 2|p|²/m is 0.09 eV, as a mean over polarisations. No transition at that point up to 3.0 eV higher has a mean Kane energy of 1 eV.", "Some polarisation reaches 1 per μm at 1.86 eV, and each has done so by 2.20 eV. But they don't all reach it at once until 4.24 eV.", "Up to 9 eV, the mean ε₂, smoothed by 0.1 eV, has a peak of 4.5 at 5.5 eV.", "Light of 589 nm lies above the direct gap, so the index there is the real part of a complex one, which we haven't tested and which can change fast with the wavelength. The mean index doesn't rise from 656 nm to 486, where it is 2.13 and 2.09, so it has no Abbe number.", "Sunlight (AM1.5G) offers 19.9 mA/cm² above the band gap of 1.79 eV, of which a film 500 nm thick on a mirror, with no reflection at its front, absorbs 10.2 by direct transitions. With only the radiative loss of a perfect absorber with that gap, a film's efficiency would be 13.8%.", "HSE06 can hold up moments and open a false gap in a compound of a 4d or 5d metal that is really a metal, as many ruthenates and molybdates are.", "The remaining notes are on the crystal's structure and ground state.", "The lowest calculated mixture of competing phases rests on the fitted energy of W, with which that metal's compounds are usually off by 0.1 eV for each of its atoms, and seldom by over 0.3. Alloys and other metal-rich compounds of W are left out in r²SCAN+U, and one of them might lower the mixture.", "Its opposed W moments are equal, as in an antiferromagnet, and it counts as ferrimagnetic only because no symmetry relates their sites."]}, "run_times": {"this_property": ["HSE06 single point with band energies, 2 runs (29 atoms, 18 k-points, bands at 7 k-points, spin-polarised): 1.9 to 2.1 min each on 16 vCPUs (AMD EPYC).", "PBEsol+U single point, 2 runs (29 atoms, 8 k-points, spin-polarised): 19 to 23 s each on 4 vCPUs (AMD EPYC).", "PBEsol+U search for the lowest filling of the orbitals (29 atoms, 8 k-points, spin-polarised, light settings): 1.9 min on 4 vCPUs (AMD EPYC).", "r²SCAN+U single point with independent-particle optics (29 atoms, 112 k-points, 256 bands, k·p interpolation between the k-points, spin-polarised): 8.0 min on 16 vCPUs (AMD EPYC).", "r²SCAN+U single point with independent-particle optics (29 atoms, 112 k-points, 1 k-point for the optics, 92 empty bands, spin-polarised): 4.5 min on 16 vCPUs (AMD EPYC).", "Together these used 4.6 vCPU-hours."]}}